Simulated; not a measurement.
{"formula": "CaMgGa2", "space_group": "Fm-3m", "property": "band gap", "method": {"name": "HSE06, without phonons or spin–orbit coupling", "program": "dft", "known_error": "In our tests HSE06 closed several narrow gaps, of up to 0.3 eV, and an optical one of 0.75 eV. A zero can also be false where the real crystal has a lower symmetry."}, "structure": {"cell": {"a": 6.967}, "sites": [["Ca", "4a", 0, 0, 0], ["Mg", "4b", 0.5, 0.5, 0.5], ["Ga", "8c", 0.25, 0.25, 0.25]], "relaxed_in": "r²SCAN", "starting_structure": "a calculated one from the Alexandria database"}, "values": {"band_gap_eV": 0.0}, "ground_state": {"method": "r²SCAN", "program": "dft", "energy_above_hull_meV_per_atom": 121, "band_gap_eV": 0.0, "magnetic_order": "none"}, "notes_on_the_results": {"notes": ["The valence and conduction bands overlap, by at least 0.37 eV.", "The remaining notes are on the crystal's structure and ground state.", "Another structure of this formula, one from Alexandria in space group Pnma, lies 94 meV per atom below the crystal."]}, "run_times": {"this_property": ["HSE06 single point with band energies (4 atoms, 6×6×6 k-mesh, bands at 11 k-points): 13 s on 16 vCPUs (Intel Xeon)."]}}